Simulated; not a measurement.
{"formula": "KBr", "space_group": "Fm-3m", "property": "the elastic constants, and the bulk, shear and Young's moduli", "method": {"name": "small strains, starting from the crystal as relaxed in revPBE", "program": "our DFT code", "run_in": "revPBE", "as_run": ["Our DFT code strained the relaxed crystal, in revPBE."], "in_general": "The cell is strained slightly along each independent direction, its atoms are relaxed, and the elastic constants are read from the stresses, in the ground state's own method and magnetic order. The moduli are Hill's means for a dense polycrystal at 0 K. They say how a perfect crystal gives at first, and nothing of when it yields or breaks. Our DFT code, VASP or ABINIT gives the forces and stresses, and our own scripts fit the constants to them. Outside our DFT code they also relax the atoms, and they correct VASP's stress for its cutoff."}, "notes": ["Our DFT code strained the relaxed crystal, in revPBE."], "structure": {"cell": {"a": 6.892}, "sites": [["K", "4a", 0, 0, 0], ["Br", "4b", 0.5, 0.5, 0.5]], "relaxed_in": "revPBE", "starting_structure": "a measured one from the Crystallography Open Database"}, "values": {"bulk_modulus_in_GPa": 11, "shear_modulus_in_GPa": 6, "Young's_modulus_in_GPa": 16}, "notes_on_the_results": {"notes": ["Elastic constants in GPa (atoms relaxed under strains of about 1%): C₁₁ = 22.1, C₁₂ = 4.8, C₄₄ = 5.2.", "A polycrystal, by Hill's mean: bulk modulus 10.6 GPa, shear modulus 6.4 GPa, Young's modulus 16.0 GPa, Poisson's ratio 0.25."]}, "run_times": {"this_calculation": ["Our DFT code, revPBE relaxation in a fixed cell for the elastic constants, 2 runs (2 atoms, 6×6×6 k-mesh, 1 step): 1 s each on 4 vCPUs (Intel Xeon)."]}}